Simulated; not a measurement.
{"formula": "In(SH)S", "space_group": "Pmn2_1", "property": "refractive index and optical absorption", "method": {"name": "r²SCAN by independent particles, moved to HSE06's gap, without excitons, local fields, phonons or spin–orbit coupling", "program": "dft", "known_error": "In our tests on 54 crystals with direct gaps over 1.2 eV, it missed the refractive index measured below the gap by 3% on average, while Abbe numbers were about a quarter too high, and absorption near the edge was often only half the measured."}, "notes": ["The onsets share the error of HSE06's gap. In our tests on 150 semiconductors to which it gave 1 to 4 eV, HSE06 missed the measured gap by 0.3 eV on average, and was up to about 1 eV too narrow in ionic ones.", "The remaining notes are on the crystal's structure and ground state.", "The gap in r²SCAN is typically 20 to 30% too narrow, by our tests."], "caution": "Some of these results are doubtful; see the notes after them.", "values": {"refractive_index_at_long_wavelengths": 2.54, "electronic_permittivity": 6.43, "refractive_index_at_589_nm": 2.8, "refractive_index_at_589_nm_by_polarisation": {"along a": 2.72, "along b": 2.87, "along c": 2.81}, "birefringence_at_long_wavelengths": 0.096, "birefringence_at_589_nm": 0.157, "abbe_number": null, "onset_of_direct_absorption_at_1_per_μm_eV": 2.13, "onset_above_band_gap_eV": 0.22, "onset_of_direct_absorption_at_10_per_μm_eV": 3.3, "direct_absorption_at_589_nm_per_μm": 0.91, "efficiency_of_an_ideal_solar_cell_0.5_μm_thick_by_direct_absorption_percent": 18.6}, "structure": {"cell": {"a": 3.879, "b": 5.805, "c": 6.55}, "sites": [["In", "2a", 0, 0.2183, 0], ["H", "2a", 0, 0.3325, 0.4656], ["S", "2a", 0, 0.0083, 0.6477], ["S", "2a", 0, 0.5163, 0.3323]], "relaxed_in": "r²SCAN", "starting_structure": "a calculated one, made by putting other elements into a structure from the Materials Project or the Crystallography Open Database and relaxing it with the learned potential PET-OMat"}, "ground_state": {"method": "r²SCAN", "program": "dft", "energy_above_hull_meV_per_atom": 18, "magnetic_order": "none"}, "notes_on_the_results": {"notes": ["Every transition is moved up by 0.43 eV, which makes the least direct gap 1.97 eV, as in HSE06. The band gap in HSE06 is 1.91 eV, and without phonons nothing is absorbed between the two.", "The transition across r²SCAN's least direct gap, at Γ, is allowed: its Kane energy 2|p|²/m is 1.52 eV, as a mean over polarisations (0.00 along a, 0.00 along b and 4.6 along c).", "Some polarisation reaches 1 per μm at 1.99 eV, and at 2.36 eV all of them do, a spread of 0.37 eV. By axis, it is first reached at 2.36 eV along a, 2.23 eV along b and 1.99 eV along c.", "Up to 9 eV, the mean ε₂, smoothed by 0.1 eV, has peaks of 6.1 at 4.6 eV and 13 at 6.3 eV.", "Light of 589 nm lies above the direct gap, so the index there is the real part of a complex one, which we haven't tested and which can change fast with the wavelength. The mean index rises by 0.1744 from 656 to 486 nm, for an Abbe number of 10.3, which doesn't count, since the crystal absorbs at or near those wavelengths.", "Sunlight (AM1.5G) offers 16.7 mA/cm² above the band gap of 1.91 eV, of which a film 500 nm thick on a mirror, with no reflection at its front, absorbs 12.6 by direct transitions. With only the radiative loss of a perfect absorber with that gap, a film's efficiency would be 18.6%."]}, "run_times": {"this_property": ["HSE06 single point with band energies (8 atoms, 108 k-points, bands at 8 k-points): 22 s on 16 vCPUs (Intel Xeon).", "r²SCAN single point with independent-particle optics (8 atoms, 120 k-points, 60-point k-mesh for the optics, 56 bands, k·p interpolation between the k-points): 34 s on 4 vCPUs (Intel Xeon).", "r²SCAN single point with independent-particle optics (8 atoms, 120 k-points, 1 k-point for the optics, 14 empty bands): 17 s on 4 vCPUs (Intel Xeon).", "Together these used 9.3 vCPU-minutes."]}}